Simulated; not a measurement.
{"material": "amorphous SiO₂/largely crystalline HfO₂ with an oxide layer of 50% Ge and 50% In", "family": "dipole layers between amorphous silica and largely crystalline hafnia", "design": {"dopant": "In", "codopant": "Ge", "share": 50}, "added_cations_1e14_per_cm2": {"Ge": 3.63, "In": 3.63}, "method": "Learned potentials made this structure. NEP89 quenched the two films, and PET-MAD relaxed them, and then, with every mass set to 25 u, melted the middle of the stack at 5000 K, held it at 3200 K for 4.5 ps, cooled it to 1400 K in 9 ps and then to 100 K, and relaxed it. r²SCAN at 500 eV (PAW, Γ point, dipole correction) then relaxed it for up to 12 steps, towards 0.12 eV/Å. Atoms tagged 0 stayed where the potentials put them, and those tagged 2 moved as one body. The undoped stacks' and crystalline oxides' values were calculated beforehand in the DFT code, with the same PAW files. A threshold shift is the vacuum step of a blank, which is the same stack with a layer of HfO₂, less this stack's.", "check_against_measurements": "This method missed its check: for six elements, differences between mean shifts were 0.32 V off, where 0.25 was allowed and predicting no change gives 0.44. That supports a large change's direction, and not its size. The other quantities are unchecked. No measured shift was compared for Ge. No measured shift was compared for In.", "limits": "There is no silicon channel, gate metal or fixed charge, and the layer was put at the interface by hand. The potentials have no explicit long-range electrostatics. PET-MAD's energies favour large dipoles more than r²SCAN's do, so it probably exaggerates differences between layers. The slab's free faces can set its gap. The melt's height is fixed by an assumed volume for each oxide, which the added thickness mostly repeats.", "note": "This is one small glass. Its step scatters from glass to glass by 0.6 to 1.2 V, depending on the layer, so only the mean of many is a prediction. A state's shares are as the DFT code divides it among the atoms, and another division would give other shares.", "zero_of_the_shifts": "The blank only adds HfO₂ to HfO₂, which should shift nothing, yet its vacuum step lies 0.26 ± 0.05 V from that of the stack with no layer, for an unknown cause. So the zero of these shifts is unsure by about that much, and those from the blank were mostly more negative than the measured ones. This layer's mean shift is negative from the blank and positive from the stack with no layer, so the calculation doesn't show which way it moves a threshold.", "threshold_shift_of_all_cells_V": {"mean": -0.031, "standard_error": 0.067, "cells": 126, "mean_from_the_stack_with_no_layer": 0.234}, "r2SCAN": {"vacuum_step_hafnia_less_silica_eV": -1.371, "slab_gap_eV": 3.687, "highest_filled_state_shares": {"Si": 0.0, "O": 0.94, "Hf": 0.05, "In": 0.0, "Ge": 0.01}, "lowest_empty_state_shares": {"Si": 0.05, "O": 0.56, "Hf": 0.07, "In": 0.27, "Ge": 0.06}, "threshold_shift_V": 0.123, "largest_force_left_eV_per_angstrom": 0.119, "dopants": {"Ge": {"effective_coordination_number": 4.21, "oxygen_bond_angstrom": 1.779, "share_of_its_oxygens_on_Si": 0.14, "share_of_its_oxygens_on_Hf": 0.71}, "In": {"effective_coordination_number": 4.21, "oxygen_bond_angstrom": 2.082, "share_of_its_oxygens_on_Si": 0.6, "share_of_its_oxygens_on_Hf": 0.4}}, "Si_O_Si_bridges": 39, "oxygens_on_one_Si": 18, "O_O_bonds": 0}, "structure_from_the_learned_potentials": {"cell_angstrom": [10.5, 10.5, 29.0], "elements": "Si O O O O O O Si O Si O O Si O Si Si O O O O O O O Si O Si Si Si O Si O O Si O Si O O O Si Si O O O O O O Si Si O O O O O O Si Si O O O O O Si Si O O O O Si O Si O Si Hf O O Hf O O Hf Hf Hf O O Hf O O Hf O O O O O O Hf Hf O O Hf O O O O O O O O Hf O O Hf O O Hf Hf O O Hf O O O O O O Hf O Hf O O O Hf O O O Hf Hf Hf Hf O O O O O Hf Hf O O In In O O O In O In O Ge O Ge O O Ge Ge O O O O", "tags": "1110101010101110100110010101011000111110100101100001110011010011010000012111122211122211212122121112111211122212212212112221211112122121212122221111111111111111111111", "positions_angstrom": [[7.635, 2.27, 10.623], [3.073, 10.078, 11.191], [0.025, 3.036, 11.422], [4.388, 4.452, 6.126], [10.044, 4.93, 12.767], [7.135, 4.186, 6.058], [1.632, 5.131, 10.811], [8.097, 5.47, 6.434], [6.995, 6.362, 9.966], [2.338, 1.19, 5.87], [6.426, 1.49, 9.846], [5.652, 2.505, 7.503], [1.573, 9.564, 10.792], [1.607, 8.658, 9.439], [8.269, 4.736, 16.151], [0.326, 8.301, 8.495], [8.686, 7.23, 12.92], [5.387, 7.601, 8.103], [7.51, 8.94, 7.036], [2.535, 1.683, 15.103], [3.669, 4.404, 12.263], [2.685, 3.723, 7.838], [7.8, 0.941, 7.627], [0.001, 1.837, 10.282], [9.202, 10.196, 5.481], [1.685, 0.925, 13.9], [0.176, 9.542, 5.812], [0.163, 4.658, 11.254], [9.549, 5.746, 5.733], [3.452, 1.17, 11.362], [2.248, 7.537, 15.734], [5.148, 8.707, 5.841], [6.307, 1.23, 8.275], [0.181, 9.492, 7.427], [9.403, 6.101, 13.777], [7.528, 2.352, 12.219], [2.826, 6.949, 12.159], [0.762, 8.786, 11.937], [8.14, 5.242, 9.568], [5.132, 10.328, 6.098], [2.414, 1.67, 12.59], [1.743, 5.409, 5.898], [5.978, 4.854, 8.339], [9.573, 5.546, 10.377], [0.517, 6.892, 7.705], [3.174, 1.923, 9.898], [3.161, 5.641, 11.338], [0.481, 6.482, 6.131], [0.49, 7.967, 5.345], [2.345, 2.781, 5.412], [3.814, 0.568, 5.552], [4.232, 5.986, 10.081], [9.467, 8.272, 9.366], [8.956, 1.455, 10.154], [2.765, 4.144, 6.268], [6.256, 7.944, 6.773], [7.74, 3.776, 10.063], [6.864, 10.097, 13.164], [8.501, 5.274, 8.009], [0.127, 1.213, 13.792], [6.557, 0.323, 5.435], [7.849, 10.387, 6.366], [6.038, 9.205, 14.241], [0.776, 0.469, 10.534], [1.267, 0.123, 5.24], [0.733, 2.624, 9.085], [5.297, 0.058, 7.723], [2.272, 2.344, 8.583], [1.971, 1.234, 7.453], [5.749, 4.013, 6.949], [7.004, 6.656, 6.154], [5.543, 6.257, 9.135], [10.068, 2.239, 23.324], [7.561, 10.43, 16.768], [4.828, 3.92, 19.746], [1.454, 5.708, 19.447], [10.139, 2.34, 19.328], [3.67, 3.987, 23.751], [2.227, 7.486, 22.229], [4.818, 5.736, 23.317], [6.263, 1.461, 13.51], [7.415, 7.477, 20.16], [4.797, 8.034, 19.605], [10.066, 5.738, 23.333], [6.068, 5.737, 21.732], [6.11, 0.486, 23.699], [3.276, 3.557, 14.028], [3.274, 5.911, 18.753], [8.918, 7.489, 23.76], [5.38, 0.02, 15.091], [8.921, 0.495, 23.759], [8.723, 5.874, 17.196], [8.919, 3.986, 23.755], [4.817, 9.233, 23.323], [3.407, 9.425, 18.946], [0.817, 9.231, 21.748], [4.905, 2.521, 14.703], [6.316, 3.592, 18.311], [2.1, 3.893, 20.101], [0.861, 3.989, 23.698], [9.885, 6.81, 19.304], [7.853, 2.192, 17.935], [2.296, 2.253, 17.802], [3.345, 9.235, 21.935], [9.491, 3.615, 16.201], [5.199, 10.287, 18.579], [1.594, 5.608, 15.773], [8.597, 2.239, 21.936], [0.861, 0.488, 23.698], [7.483, 7.488, 22.226], [7.637, 3.623, 19.988], [3.67, 7.486, 23.75], [10.068, 9.237, 23.335], [4.916, 6.051, 19.846], [8.596, 9.24, 21.948], [3.342, 5.736, 21.934], [0.442, 2.794, 17.595], [0.824, 2.237, 21.742], [6.519, 5.646, 18.702], [7.463, 0.714, 20.156], [0.816, 5.741, 21.746], [3.348, 2.235, 21.941], [6.111, 3.993, 23.698], [3.416, 2.454, 19.44], [3.67, 0.484, 23.754], [6.753, 9.362, 19.393], [10.204, 1.149, 16.666], [0.975, 4.88, 17.608], [1.92, 7.567, 20.168], [7.484, 0.489, 22.231], [1.274, 9.278, 18.417], [8.595, 5.739, 21.945], [6.11, 7.483, 23.694], [0.003, 8.714, 19.775], [7.481, 3.989, 22.226], [4.156, 1.128, 16.255], [4.816, 2.236, 23.33], [9.786, 8.627, 16.203], [6.07, 2.243, 21.747], [3.418, 5.068, 15.226], [0.86, 7.488, 23.707], [6.071, 9.232, 21.741], [2.232, 3.986, 22.225], [2.233, 0.485, 22.227], [3.164, 10.039, 16.972], [1.916, 9.86, 14.27], [1.205, 9.315, 16.298], [9.811, 3.039, 14.018], [6.822, 4.16, 16.483], [4.865, 1.417, 12.047], [2.891, 0.544, 20.049], [9.52, 7.926, 11.292], [1.26, 3.918, 14.573], [2.929, 8.053, 13.809], [7.321, 8.047, 17.776], [8.108, 6.662, 18.671], [0.111, 6.458, 14.73], [8.119, 8.817, 16.366], [7.066, 8.279, 15.105], [8.311, 5.177, 14.576], [8.469, 1.372, 16.427], [8.473, 2.092, 19.713], [4.895, 8.286, 13.68], [8.893, 9.511, 19.16], [4.828, 2.313, 17.782], [7.999, 1.942, 14.831]]}, "structure_after_r2SCAN": {"cell_angstrom": [10.5, 10.5, 29.0], "elements": "Si O O O O O O Si O Si O O Si O Si Si O O O O O O O Si O Si Si Si O Si O O Si O Si O O O Si Si O O O O O O Si Si O O O O O O Si Si O O O O O Si Si O O O O Si O Si O Si Hf O O Hf O O Hf Hf Hf O O Hf O O Hf O O O O O O Hf Hf O O Hf O O O O O O O O Hf O O Hf O O Hf Hf O O Hf O O O O O O Hf O Hf O O O Hf O O O Hf Hf Hf Hf O O O O O Hf Hf O O In In O O O In O In O Ge O Ge O O Ge Ge O O O O", "tags": "1110101010101110100110010101011000111110100101100001110011010011010000012111122211122211212122121112111211122212212212112221211112122121212122221111111111111111111111", "positions_angstrom": [[7.656, 2.298, 10.596], [3.127, 10.13, 11.171], [0.054, 3.086, 11.418], [4.388, 4.452, 6.126], [10.052, 4.996, 12.73], [7.135, 4.186, 6.058], [1.648, 5.192, 10.806], [8.097, 5.47, 6.434], [6.999, 6.367, 9.958], [2.338, 1.19, 5.87], [6.451, 1.485, 9.845], [5.652, 2.505, 7.503], [1.632, 9.607, 10.772], [1.612, 8.68, 9.432], [8.387, 4.932, 16.096], [0.326, 8.301, 8.495], [8.692, 7.329, 12.847], [5.387, 7.601, 8.103], [7.51, 8.94, 7.036], [2.653, 1.795, 15.062], [3.705, 4.444, 12.209], [2.685, 3.723, 7.838], [7.8, 0.941, 7.627], [0.024, 1.868, 10.298], [9.202, 10.196, 5.481], [1.785, 1.044, 13.868], [0.176, 9.542, 5.812], [0.177, 4.715, 11.221], [9.549, 5.746, 5.733], [3.506, 1.228, 11.342], [2.324, 7.7, 15.686], [5.148, 8.707, 5.841], [6.307, 1.23, 8.275], [0.181, 9.492, 7.427], [9.455, 6.23, 13.699], [7.562, 2.452, 12.183], [2.904, 7.007, 12.122], [0.848, 8.84, 11.948], [8.154, 5.263, 9.563], [5.132, 10.328, 6.098], [2.472, 1.769, 12.536], [1.743, 5.409, 5.898], [5.978, 4.854, 8.339], [9.586, 5.56, 10.338], [0.517, 6.892, 7.705], [3.213, 1.951, 9.872], [3.186, 5.686, 11.304], [0.481, 6.482, 6.131], [0.49, 7.967, 5.345], [2.345, 2.781, 5.412], [3.814, 0.568, 5.552], [4.236, 6.005, 10.042], [9.464, 8.287, 9.359], [8.985, 1.468, 10.172], [2.765, 4.144, 6.268], [6.256, 7.944, 6.773], [7.757, 3.78, 10.004], [6.944, 10.216, 13.114], [8.501, 5.274, 8.009], [0.223, 1.307, 13.768], [6.557, 0.323, 5.435], [7.849, 10.387, 6.366], [6.125, 9.327, 14.2], [0.812, 0.502, 10.535], [1.267, 0.123, 5.24], [0.742, 2.642, 9.086], [5.297, 0.058, 7.723], [2.272, 2.344, 8.583], [1.971, 1.234, 7.453], [5.749, 4.013, 6.949], [7.004, 6.656, 6.154], [5.556, 6.261, 9.123], [10.312, 2.505, 23.219], [7.715, 10.619, 16.717], [4.995, 4.176, 19.684], [1.656, 5.96, 19.327], [10.343, 2.606, 19.188], [3.914, 4.254, 23.646], [2.471, 7.752, 22.124], [5.062, 6.002, 23.212], [6.332, 1.569, 13.491], [7.662, 7.747, 20.071], [5.021, 8.267, 19.547], [10.31, 6.004, 23.228], [6.312, 6.003, 21.627], [6.354, 0.752, 23.594], [3.368, 3.67, 14.006], [3.468, 6.17, 18.642], [9.162, 7.755, 23.655], [5.497, 0.152, 15.058], [9.165, 0.761, 23.654], [8.896, 6.053, 17.134], [9.163, 4.253, 23.65], [5.06, 9.5, 23.218], [3.562, 9.606, 18.889], [1.061, 9.497, 21.643], [5.011, 2.66, 14.702], [6.485, 3.817, 18.274], [2.306, 4.167, 20.004], [1.105, 4.256, 23.592], [10.096, 7.057, 19.193], [8.008, 2.403, 17.856], [2.485, 2.452, 17.711], [3.589, 9.501, 21.83], [9.595, 3.796, 16.113], [5.355, 10.478, 18.443], [1.691, 5.79, 15.665], [8.841, 2.505, 21.83], [1.105, 0.754, 23.592], [7.727, 7.754, 22.121], [7.871, 3.87, 19.893], [3.913, 7.752, 23.645], [10.312, 9.504, 23.23], [5.1, 6.289, 19.771], [8.84, 9.506, 21.843], [3.586, 6.003, 21.829], [0.639, 3.004, 17.444], [1.068, 2.503, 21.637], [6.716, 5.875, 18.661], [7.667, 0.96, 20.052], [1.06, 6.007, 21.641], [3.592, 2.501, 21.836], [6.354, 4.259, 23.593], [3.594, 2.692, 19.354], [3.914, 0.75, 23.649], [6.939, 9.607, 19.27], [10.354, 1.347, 16.584], [1.148, 5.081, 17.517], [2.156, 7.845, 20.054], [7.728, 0.755, 22.126], [1.41, 9.543, 18.348], [8.839, 6.005, 21.84], [6.353, 7.749, 23.588], [0.159, 8.968, 19.705], [7.725, 4.256, 22.121], [4.309, 1.289, 16.254], [5.06, 2.502, 23.225], [9.922, 8.815, 16.012], [6.314, 2.509, 21.642], [3.504, 5.251, 15.098], [1.104, 7.755, 23.602], [6.314, 9.498, 21.636], [2.476, 4.252, 22.12], [2.477, 0.751, 22.122], [3.305, 10.194, 16.914], [2.04, 9.987, 14.212], [1.329, 9.518, 16.24], [9.923, 3.14, 13.972], [6.938, 4.371, 16.449], [4.914, 1.475, 12.038], [3.093, 0.778, 19.952], [9.539, 8.154, 11.308], [1.354, 4.006, 14.562], [2.994, 8.172, 13.732], [7.51, 8.249, 17.692], [8.302, 6.883, 18.592], [0.22, 6.592, 14.573], [8.268, 9.012, 16.265], [7.174, 8.432, 15.059], [8.35, 5.394, 14.543], [8.617, 1.563, 16.365], [8.685, 2.331, 19.594], [4.965, 8.422, 13.654], [9.098, 9.77, 19.018], [5.01, 2.506, 17.764], [8.103, 2.1, 14.77]]}, "run_times": ["melt and quench of 2 cells with the learned potential PET-MAD, 64 runs (166 atoms): 2,093 to 8,731 s each on 4 vCPUs (AMD EPYC, Intel Xeon).", "r²SCAN relaxation, 128 runs (166 atoms): 123 to 1,197 s each on 16 vCPUs (AMD EPYC, Intel Xeon).", "HSE06 single point, 4 runs (166 atoms): 577 to 977 s each on 16 vCPUs (AMD EPYC, Intel Xeon)."]}